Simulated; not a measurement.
{"formula": "BaCaP4O12", "space_group": "P2_1/c", "property": "band gap", "method": {"name": "HSE06, without phonons or spin–orbit coupling, but for the values that name the coupling", "program": "dft"}, "notes": ["Coordinates of k are in the reciprocal axes of the conventional cell."], "values": {"band_gap_eV": 7.57, "gap_type": "indirect", "valence_top_at": "zone-boundary point k = (0.5, 0.5, −0.5)", "conduction_bottom_at": "Γ", "least_direct_gap_eV": 7.6, "least_direct_gap_at": "Γ", "band_gap_with_spin_orbit_eV": 7.57}, "structure": {"cell": {"a": 7.257, "b": 9.246, "c": 16.773, "beta": 114.65}, "sites": [["Ba", "4e", 0.1478, 0.1081, 0.1333], ["Ca", "4e", 0.3463, 0.7372, 0.8444], ["P", "4e", 0.0867, 0.1025, 0.3233], ["P", "4e", 0.2774, 0.7486, 0.5427], ["P", "4e", 0.3052, 0.5184, 0.1723], ["P", "4e", 0.3136, 0.1595, 0.9388], ["O", "4e", 0.0183, 0.7056, 0.2502], ["O", "4e", 0.0706, 0.5105, 0.1538], ["O", "4e", 0.1397, 0.654, 0.5651], ["O", "4e", 0.1904, 0.0399, 0.8838], ["O", "4e", 0.2007, 0.1861, 0.4136], ["O", "4e", 0.2166, 0.7253, 0.9473], ["O", "4e", 0.2304, 0.4988, 0.8089], ["O", "4e", 0.3006, 0.595, 0.0862], ["O", "4e", 0.3677, 0.1338, 0.6681], ["O", "4e", 0.3886, 0.1514, 0.0364], ["O", "4e", 0.4214, 0.6062, 0.2522], ["O", "4e", 0.4987, 0.1847, 0.9109]], "relaxed_in": "r²SCAN", "starting_structure": "a calculated one from the Materials Project"}, "ground_state": {"method": "r²SCAN", "program": "dft", "energy_above_hull_meV_per_atom": 0, "band_gap_eV": 6.41, "magnetic_order": "none"}, "notes_on_the_results": {"notes": ["Spin–orbit coupling doesn't change the gap in r²SCAN on this structure, and so is taken not to change HSE06's."], "on_the_method": {"known_error": "In our tests on 19 crystals other than halides to which it gave over 6 eV, HSE06 missed the measured gap, mostly an edge of absorption, by 0.65 eV on average, and was usually too narrow."}}, "run_times": {"this_property": ["HSE06 single point with band energies (72 atoms, 6 k-points, bands at 6 k-points): 70 s on 32 vCPUs (AMD EPYC).", "r²SCAN+SOC single point with band energies (72 atoms, 12 k-points, with a search for the band edges over many further k-points): 2.4 min on 16 vCPUs (AMD EPYC).", "Together these used 75 vCPU-minutes.", "Of these, the runs added for a study of the band edges with spin–orbit coupling (methods run: r²SCAN+SOC) used 38 vCPU-minutes.", "A calculation may also rest on runs that weren't added for it."]}}